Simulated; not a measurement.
{"formula": "NH4CuCl3", "space_group": "P-4m2", "property": "band gap", "method": {"name": "HSE06, without phonons or spin–orbit coupling", "program": "dft", "known_error": "In our tests HSE06 left no gap in two magnets that are measured to have one of about 1 eV or more."}, "notes": ["The calculation keeps the crystal's symmetry, so it could miss a gap that needs orbitals or charges to order, or atoms to pair.", "The remaining notes are on the crystal's structure and ground state.", "r²SCAN binds monovalent Cu in halides too weakly against divalent Cu and the metal, by 0.3 to 0.5 eV for each Cu atom in our tests against measurement. So it makes the real CuCl, CuBr and CuI unstable, and halides with less Cu too stable.", "Without a U, r²SCAN can turn an insulating oxide or halide with moments into a metal."], "caution": "The crystal's structure or ground state is in some doubt; see the notes after the results.", "values": {"band_gap_eV": 0.0, "sizes_of_the_largest_moments_within_atomic_spheres_μB": {"Cu": 0.67}}, "structure": {"cell": {"a": 4.872, "c": 4.746}, "sites": [["N", "1a", 0, 0, 0], ["H", "4j", 0.1714, 0, 0.1255], ["Cu", "1c", 0.5, 0.5, 0.5], ["Cl", "1b", 0.5, 0.5, 0], ["Cl", "2g", 0, 0.5, 0.5071]], "relaxed_in": "r²SCAN", "starting_structure": "a calculated one from the Alexandria database"}, "ground_state": {"method": "r²SCAN", "program": "dft", "energy_above_hull_meV_per_atom": 14, "band_gap_eV": 0.0, "magnetic_order": "antiferromagnetic", "kind_of_order_is_decided_in_this_method": false}, "notes_on_the_results": {"notes": ["The bands touch, cross or nearly do, so any gap is under 0.05 eV.", "The band edges aren't followed once the gap has closed, so how far the bands overlap or have crossed is unknown.", "The remaining notes are on the crystal's structure and ground state.", "The magnetic order is undecided, since the lowest states are too close to rank with confidence. DFT often gives a metal weak moments that the real one lacks, so this one's may not be real."]}, "run_times": {"this_property": ["HSE06 single point with band energies, 2 runs (18 atoms, 64 k-points, bands at 3 k-points, spin-polarised): 77 s to 1.9 min each on 16 vCPUs (Intel Xeon).", "PBEsol+U single point, 6 runs (18 atoms, 18 k-points, spin-polarised): 8 to 11 s each on 4 vCPUs (Intel Xeon), summing to 58 s.", "PBEsol+U search for the lowest filling of the orbitals (18 atoms, 18 k-points, spin-polarised, light settings): 30 s on 4 vCPUs (Intel Xeon).", "Together these used 58 vCPU-minutes."]}}